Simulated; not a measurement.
{"formula": "EuAl3(BO3)4", "space_group": "C2", "property": "phonon spectrum", "method": {"name": "harmonic phonons by finite displacements in r²SCAN", "program": "The DFT code for the forces and phonopy 4.13 for the interpolation, with our own scripts for the force constants and sums", "known_error": "In our tests of r²SCAN on magnetic insulators, mostly with a U, the highest optical frequency at Γ, without any longitudinal shift, was typically 1% from the measured one and at worst 35% (17 crystals), and the entropy, which lacks the spins' part, up to 22% too low (4)."}, "notes": ["The force constants are from frozen waves at 6 distinct wavevectors, on a superlattice that is at least 11 Å across.", "The LO–TO splitting is from Born charges and ε∞ found by perturbation theory with PBEsol+U, on the crystal as relaxed in PBEsol+U, with a U of 8.8 eV on Eu, so the longitudinal modes and the highest frequency are less sure than the rest.", "The optical frequencies at Γ are without the shift of the longitudinal modes.", "The sums over the modes are given whether or not the crystal survives to each temperature, and leave out anharmonicity, thermal expansion and the spins' part.", "An instability between the calculated wavevectors could be missed, as could a weak one to a uniform strain.", "The Debye temperature is that of a Debye spectrum with the same mean frequency, and can lie far from the usual one, which rests on the sound waves.", "The dispersion's lines are in the reciprocal axes of the conventional cell, and run from Γ up to the wave that doubles the primitive cell. A point with * is interpolated, which is least sure for the lowest branches, and can make a real mode imaginary. At ζ = 0 the longitudinal modes have their shift for that direction.", "Wavevectors q are in the reciprocal axes of the conventional cell. After ≡ comes the shortest equivalent one.", "The remaining notes are on the crystal's structure and ground state.", "r²SCAN puts Eu's filled 4f levels too high, which narrows the gap of a compound of divalent Eu or closes it, and its volume can be 5% too small. It also binds trivalent Eu too weakly, by about 0.6 eV for each Eu atom beyond its usual error, in our test against measurement.", "Beside the open 4f shell of trivalent Ce, Eu or Yb, the gap in r²SCAN usually opens at the 4f levels, and was 4 to 8 times too narrow in our tests on five oxides.", "r²SCAN can choose the wrong magnetic order, or give one to a crystal that really has none."], "caution": "The crystal's structure or ground state is in some doubt; see the notes after the results.", "values": {"has_imaginary_modes": false, "highest_frequency_cm-1": 1472, "optical_frequencies_at_gamma_cm-1": [77, 91, 105, 208, 221, 224, 247, 253, 254, 262, 285, 293, 300, 322, 328, 341, 368, 373, 378, 380, 397, 401, 411, 423, 444, 461, 464, 472, 489, 502, 522, 531, 555, 600, 611, 655, 659, 670, 670, 680, 694, 706, 752, 755, 772, 956, 979, 994, 1028, 1233, 1241, 1257, 1262, 1298, 1337, 1348, 1374], "highest_longitudinal_frequency_at_gamma_cm-1": 1472, "frequencies_at_zone_boundary_cm-1": {"q = (0, 0, 1/2)": [55, 75, 132, 162, 164, 170, 210, 218, 239, 247, 264, 266, 279, 294, 297, 303, 321, 328, 329, 347, 360, 368, 380, 389, 400, 417, 419, 452, 461, 476, 491, 497, 500, 508, 521, 550, 607, 633, 640, 659, 673, 677, 691, 701, 736, 736, 762, 798, 955, 990, 1002, 1021, 1234, 1245, 1258, 1269, 1301, 1353, 1359, 1406], "q = (1, 0, 0) ≡ (0, 1, 0)": [55, 104, 129, 130, 191, 199, 215, 234, 248, 260, 269, 281, 281, 300, 303, 315, 327, 337, 350, 357, 369, 374, 384, 399, 415, 419, 434, 441, 454, 464, 469, 479, 479, 482, 490, 536, 615, 633, 635, 667, 672, 682, 694, 706, 710, 747, 767, 780, 971, 990, 996, 1033, 1216, 1217, 1247, 1277, 1337, 1345, 1383, 1423], "q = (1/2, 1/2, 1/2)": [62, 106, 117, 139, 195, 202, 215, 234, 244, 257, 270, 280, 285, 293, 302, 314, 324, 332, 344, 359, 364, 366, 384, 399, 412, 415, 427, 434, 451, 460, 473, 482, 489, 505, 521, 529, 619, 625, 645, 660, 674, 681, 688, 697, 714, 749, 769, 782, 968, 991, 1000, 1026, 1204, 1231, 1251, 1291, 1309, 1348, 1359, 1454], "q = (1/2, 1/2, 0)": [64, 82, 129, 161, 164, 173, 206, 220, 236, 249, 262, 265, 284, 297, 300, 313, 322, 324, 343, 345, 355, 378, 389, 400, 404, 414, 420, 443, 460, 471, 476, 484, 493, 511, 524, 536, 608, 623, 644, 654, 673, 684, 690, 706, 729, 739, 760, 793, 957, 989, 1000, 1026, 1233, 1237, 1257, 1282, 1312, 1344, 1368, 1397], "q = (1, 0, 1/2)": [101, 102, 118, 191, 194, 196, 199, 205, 266, 266, 276, 284, 284, 285, 303, 312, 344, 345, 350, 358, 367, 373, 378, 406, 407, 410, 428, 429, 434, 451, 480, 481, 492, 517, 523, 536, 616, 620, 645, 667, 667, 683, 697, 710, 722, 722, 770, 773, 966, 998, 1005, 1034, 1203, 1207, 1222, 1295, 1304, 1373, 1405, 1417]}, "dispersion_cm-1": {"(ζ, 0, 0)": {"ζ = 0": [0, 0, 0, 91, 92, 109, 209, 222, 224, 248, 253, 254, 262, 289, 300, 303, 324, 329, 341, 368, 374, 380, 397, 401, 405, 411, 423, 450, 461, 464, 482, 489, 521, 531, 541, 555, 601, 611, 655, 660, 670, 670, 694, 705, 735, 755, 757, 823, 956, 979, 994, 1028, 1241, 1250, 1257, 1262, 1298, 1339, 1348, 1390], "ζ = 1/2*": [79, 93, 114, 134, 169, 196, 206, 226, 229, 248, 254, 261, 275, 282, 291, 317, 320, 332, 341, 347, 360, 376, 389, 403, 407, 416, 443, 448, 452, 455, 472, 480, 504, 511, 525, 539, 600, 621, 636, 664, 671, 686, 694, 705, 729, 742, 761, 805, 961, 988, 993, 1029, 1224, 1232, 1257, 1271, 1320, 1342, 1368, 1396], "ζ = 1": [55, 104, 129, 130, 191, 199, 215, 234, 248, 260, 269, 281, 281, 300, 303, 315, 327, 337, 350, 357, 369, 374, 384, 399, 415, 419, 434, 441, 454, 464, 469, 479, 479, 482, 490, 536, 615, 633, 635, 667, 672, 682, 694, 706, 710, 747, 767, 780, 971, 990, 996, 1033, 1216, 1217, 1247, 1277, 1337, 1345, 1383, 1423]}, "(0, ζ, 0)": {"ζ = 0": [0, 0, 0, 77, 105, 112, 208, 221, 224, 247, 253, 254, 262, 285, 293, 301, 322, 328, 348, 373, 375, 378, 384, 399, 401, 411, 425, 444, 461, 464, 472, 502, 518, 522, 554, 599, 600, 629, 656, 659, 670, 671, 680, 699, 705, 752, 764, 772, 956, 979, 996, 1029, 1233, 1256, 1262, 1279, 1315, 1337, 1374, 1446], "ζ = 1/2*": [35, 78, 103, 106, 146, 195, 210, 215, 240, 254, 256, 265, 274, 298, 301, 313, 318, 336, 343, 356, 370, 373, 385, 394, 405, 418, 433, 443, 453, 458, 467, 486, 491, 504, 539, 577, 608, 627, 649, 667, 667, 676, 683, 703, 709, 750, 763, 776, 960, 984, 1004, 1028, 1226, 1238, 1254, 1277, 1329, 1337, 1378, 1435], "ζ = 1": [55, 104, 129, 130, 191, 199, 215, 234, 248, 260, 269, 281, 281, 300, 303, 315, 327, 337, 350, 357, 369, 374, 384, 399, 415, 419, 434, 441, 454, 464, 469, 479, 479, 482, 490, 536, 615, 633, 635, 667, 672, 682, 694, 706, 710, 747, 767, 780, 971, 990, 996, 1033, 1216, 1217, 1247, 1277, 1337, 1345, 1383, 1423]}, "(0, 0, ζ)": {"ζ = 0": [0, 0, 0, 81, 91, 116, 208, 222, 224, 247, 253, 254, 262, 288, 298, 300, 322, 332, 341, 368, 373, 380, 390, 397, 410, 414, 423, 454, 461, 466, 489, 500, 518, 531, 549, 555, 601, 611, 655, 660, 670, 670, 694, 702, 732, 754, 755, 802, 956, 980, 994, 1028, 1241, 1257, 1261, 1265, 1298, 1346, 1348, 1410], "ζ = 1/4*": [42, 63, 95, 114, 120, 165, 210, 218, 227, 246, 251, 264, 275, 283, 293, 309, 314, 333, 344, 351, 369, 374, 388, 396, 404, 413, 429, 449, 457, 467, 490, 498, 507, 526, 533, 553, 604, 620, 649, 663, 671, 672, 691, 702, 733, 744, 760, 800, 956, 985, 997, 1025, 1239, 1247, 1261, 1267, 1300, 1349, 1354, 1408], "ζ = 1/2": [55, 75, 132, 162, 164, 170, 210, 218, 239, 247, 264, 266, 279, 294, 297, 303, 321, 328, 329, 347, 360, 368, 380, 389, 400, 417, 419, 452, 461, 476, 491, 497, 500, 508, 521, 550, 607, 633, 640, 659, 673, 677, 691, 701, 736, 736, 762, 798, 955, 990, 1002, 1021, 1234, 1245, 1258, 1269, 1301, 1353, 1359, 1406]}}, "density_of_states": {"bin_width_cm-1": 100, "percent_of_modes": [3, 6, 15, 16, 15, 6, 12, 8, 0, 4, 3, 0, 7, 5, 2]}, "mean_frequency_cm-1": 577, "mean_frequency_by_element_cm-1": {"Eu": 126, "Al": 412, "B": 910, "O": 546}, "debye_temperature_of_the_mean_frequency_K": 1108, "widest_gap_cm-1": 168, "branch_groups": [{"branches": 48, "range_cm-1": [0, 844], "kinetic_energy_percent": {"O": 62, "Al": 19, "B": 13}}, {"branches": 1, "range_cm-1": [955, 971], "kinetic_energy_percent": {"O": 97}}, {"branches": 2, "range_cm-1": [979, 1005], "kinetic_energy_percent": {"O": 98}}, {"branches": 1, "range_cm-1": [1021, 1034], "kinetic_energy_percent": {"O": 97}}, {"branches": 8, "range_cm-1": [1202, 1472], "kinetic_energy_percent": {"B": 71, "O": 29}}], "zero_point_energy_meV_per_atom": 107.4, "vibrational_free_energy_meV_per_atom": {"50 K": 107, "100 K": 107, "200 K": 102, "298 K": 92, "600 K": 34, "1000 K": -93}, "vibrational_entropy_J_per_K_mol_atoms": {"50 K": 0.5, "100 K": 2.2, "200 K": 7.0, "298 K": 12.1, "600 K": 24.6, "1000 K": 35.9}, "isochoric_heat_capacity_J_per_K_mol_atoms": {"50 K": 1.2, "100 K": 4.1, "200 K": 10.4, "298 K": 14.6, "600 K": 20.7, "1000 K": 23.1}, "isochoric_specific_heat_at_298_K_J_per_g_K": 0.626, "mean_on_site_force_constant_N_per_m": {"Eu": 213, "Al": 306, "B": 631, "O": 373}, "rms_displacement_along_one_axis_at_298_K_Å": {"Eu": 0.075, "Al": 0.061, "B": 0.064, "O": 0.073}, "rms_displacement_along_one_axis_at_0_K_Å": {"Eu": 0.033, "Al": 0.043, "B": 0.05, "O": 0.052}, "rms_displacement_by_axis_at_298_K_Å": {"Eu": {"a": 0.076, "b": 0.08, "c": 0.072}, "Al": {"a": 0.06, "b": 0.058, "c": 0.061}, "B": {"a": 0.065, "b": 0.061, "c": 0.063}, "O": {"a": 0.073, "b": 0.07, "c": 0.072}}}, "structure": {"cell": {"a": 7.308, "b": 9.226, "c": 5.925, "beta": 114.28}, "sites": [["Eu", "2a", 0, 0, 0], ["Al", "2a", 0, 0.5759, 0], ["Al", "4c", 0.2191, 0.2378, 0.5493], ["B", "2b", 0, 0.519, 0.5], ["B", "2b", 0, 0.9587, 0.5], ["B", "4c", 0.2175, 0.2945, 0.0569], ["O", "2b", 0, 0.1084, 0.5], ["O", "2b", 0, 0.3689, 0.5], ["O", "4c", 0.074, 0.5931, 0.3518], ["O", "4c", 0.1031, 0.8898, 0.3863], ["O", "4c", 0.1703, 0.2135, 0.2174], ["O", "4c", 0.1985, 0.442, 0.0362], ["O", "4c", 0.2, 0.728, 0.0897]], "relaxed_in": "r²SCAN", "starting_structure": "a calculated one from the Materials Project"}, "ground_state": {"method": "r²SCAN", "program": "dft", "energy_above_hull_meV_per_atom": 0, "magnetic_order": "ferromagnetic", "kind_of_order_is_decided_in_this_method": false}, "notes_on_the_results": {"notes": ["The zone's boundary is listed only where a wave doubles the cell. The softest mode there has 74% of its kinetic energy on Eu and 19% on O, and moves the atoms mostly along a. Eu moves furthest.", "The forces are those of its calculated ferromagnetic order at 0 K.", "The remaining notes are on the crystal's structure and ground state.", "The crystal's relaxation began in space group R32 with 20 atoms in the primitive cell, and didn't keep that symmetry.", "Its Eu has a moment of about 6 μB, which marks it as trivalent, or nearly so. The real trivalent ion has no moment in its ground state, since its orbital moment, which is left out here, cancels its spin. r²SCAN also puts its one empty majority-spin 4f level at or just above the Fermi level, which closes any real gap or makes it far too narrow.", "The magnetic order is undecided, since the lowest states are too close to rank with confidence."]}, "run_times": {"this_property": ["r²SCAN single point, 282 runs (spin-polarised): from 34 s (20 atoms, 288 k-points) to 2.0 min (40 atoms, 144 k-points) on 16 vCPUs (AMD EPYC), summing to 6.4 h.", "PBEsol+U single point, 4 runs (20 atoms, spin-polarised): from 12 s (36 k-points, light settings) to 20 s (48 k-points) on 4 vCPUs (AMD EPYC), summing to 62 s.", "PBEsol+U search for the lowest filling of the orbitals, 2 runs (20 atoms, 18 k-points, spin-polarised, light settings): 45 to 57 s each on 4 vCPUs (AMD EPYC).", "PBEsol+U relaxation, 3 runs (20 atoms, spin-polarised): from 16 s (48 k-points, 6 steps) to 36 s (245 k-points, 2 steps) on 16 vCPUs (AMD EPYC), summing to 69 s.", "PBEsol+U single point with band energies, 2 runs (20 atoms, 245 k-points, spin-polarised): 15 s (bands at 33 k-points) and 25 s (bands at 92 k-points) on 16 vCPUs (AMD EPYC).", "PBEsol+U DFPT permittivity and Born charges with their ground state (20 atoms, 84 k-points, 128-point k-mesh for the field's response in a reduced basis, 320-point k-mesh for the sum of the electric susceptibility, spin-polarised): 4.3 min on 16 vCPUs (AMD EPYC).", "phonopy, phonon spectrum and thermal properties from given force constants (20 atoms): 7 s on 4 vCPUs (AMD EPYC).", "phonopy, phonon density of states from given force constants (20 atoms): 4 s on 4 vCPUs (AMD EPYC).", "phonopy, phonon dispersion from given force constants (20 atoms): 2 s on 4 vCPUs (AMD EPYC).", "Together these used 105 vCPU-hours."]}}